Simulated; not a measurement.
{"formula": "ZnInF5", "space_group": "C2/c", "property": "Bader charges", "method": {"name": "r²SCAN, with Bader's analysis of the density", "program": "our DFT code", "known_error": "In our tests on over 100 crystals, our DFT code's and VASP's mean charges of an element differed by 0.01 e in the median, and by about 0.3 e at most, in perchlorates, where our DFT code's match a calculation with all the electrons."}, "notes": ["A Bader charge is not an oxidation state: in a salt it's usually smaller, and in an alloy it also counts how the atoms share the space.", "Our own script averages the atoms' charges, and gives any maximum of the density on a bond between two like atoms of a non-metal or metalloid to those atoms.", "The remaining notes are on the crystal's structure and ground state.", "The gap of a halide in r²SCAN is typically 25 to 35% too narrow, by our tests."], "values": {"mean_charges_e": {"Zn": 1.56, "In": 2.23, "F": -0.76}, "mean_basin_volumes_Å3": {"Zn": 8.7, "In": 11.0, "F": 14.8}}, "structure": {"cell": {"a": 8.703, "b": 6.498, "c": 7.307, "beta": 114.04}, "sites": [["Zn", "4a", 0, 0, 0], ["In", "4e", 0, 0.4495, 0.25], ["F", "4e", 0, 0.1174, 0.25], ["F", "8f", 0.0166, 0.3145, 0.9617], ["F", "8f", 0.2463, 0.043, 0.6337]], "relaxed_in": "r²SCAN", "starting_structure": "a calculated one from the Alexandria database"}, "ground_state": {"method": "r²SCAN", "program": "our DFT code", "energy_above_hull_meV_per_atom": 33, "magnetic_order": "none"}, "run_times": {"this_property": ["Our DFT code, r²SCAN single point with Bader charges (14 atoms, 245 k-points): 8 s on 16 vCPUs (AMD EPYC)."]}}